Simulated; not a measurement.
{"series": "RuF* → Ru* + F*, on the clean faces of conductors", "what_changes": "the face", "about": "These values are gathered from the members' own records, and the series may have further members that aren't given here. A pair of members is compared in the methods that have both. The methods disagree on it if two put it in opposite orders, each by more than any stated margin, and it's otherwise too close to tell if one is within that margin. Signs are counted likewise. A percentage is null where the mean size is within the margin. Agreement between methods doesn't show that they're right.", "quantities": [{"quantity": "the reaction's energy, in eV", "methods_and_checks": ["Plane-wave PAW DFT. rev-vdW-DF2 made the structures and vibrations, from starts that learned potentials proposed, and r²SCAN+rVV10, optB88-vdW and RPBE are single points on those structures. optB88-vdW is close kin to rev-vdW-DF2, so their agreement shows little, and RPBE has no dispersion, so it binds large fragments too weakly. A star marks what is adsorbed. Each fragment is alone in its cell on a clean face, where a film that grows is crowded and rough. Energies are electronic, with no zero-point energy unless they say so. Against 9 binding energies of H, O and small molecules on Ru, Rh and Ir, derived from measurements, the mean absolute error was 0.33 eV (29% of the mean size) in rev-vdW-DF2, 0.49 (43%) in r²SCAN+rVV10, 0.33 (29%) in optB88-vdW and 0.29 (25%) in RPBE. In rev-vdW-DF2, all of them were too strong. RPBE's error is mostly that of NH₃ and two alkanes, which it binds too weakly or not at all. In rev-vdW-DF2, 7 differences between them of over 0.2 eV (0.61 on average) were 25% off, and 100% had the right sign. So rev-vdW-DF2 missed our pass mark (0.2 eV and 25%, with differences under 50% off and 85% right in sign). Trends between faces are barely tested. No measured case had a halogen, a precursor or a large ligand, or was on Mo or a compound. In all 26 whole reactions that were checked against tabulated enthalpies (of metal halides, carbonyls and RuO₄), all four methods put the way from the gaseous precursor to the film too far uphill, by a mean 1.6 to 1.9 eV a molecule (47% to 57% of the mean size). Their spread doesn't show this error, and how it's shared among the steps is unknown."], "members": [{"member": "CsCl-type RuSi(110)", "rev-vdW-DF2": 0.17, "r²SCAN+rVV10": 0.04, "optB88-vdW": 0.02, "RPBE": 0.15}, {"member": "Ru(0001)", "rev-vdW-DF2": 0.7, "r²SCAN+rVV10": 0.65, "optB88-vdW": 0.68, "RPBE": 0.92}, {"member": "RuAl(100)", "rev-vdW-DF2": -0.77, "r²SCAN+rVV10": -0.74, "optB88-vdW": -0.84, "RPBE": -0.73}, {"member": "RuAl(110)", "rev-vdW-DF2": 0.22, "r²SCAN+rVV10": 0.26, "optB88-vdW": 0.17, "RPBE": 0.47}], "agreement": {"margin": 0.05, "all methods but RPBE": {"on_each_member's_sign": {"agree": 3, "disagree": 0, "too_close_to_tell": 1}, "on_each_pair's_order": {"agree": 5, "disagree": 0, "too_close_to_tell": 1}}, "all methods": {"on_each_member's_sign": {"agree": 3, "disagree": 0, "too_close_to_tell": 1}, "on_each_pair's_order": {"agree": 5, "disagree": 0, "too_close_to_tell": 1}}, "r²SCAN+rVV10 against rev-vdW-DF2": {"on_each_member's_sign": {"agree": 3, "disagree": 0, "too_close_to_tell": 1}, "on_each_pair's_order": {"agree": 5, "disagree": 0, "too_close_to_tell": 1}, "mean_difference": -0.0275, "mean_absolute_difference_as_percent_of_the_mean_size": 13.4, "mean_absolute_difference_in_changes_between_members_as_percent_of_their_mean_size": 13.2}, "optB88-vdW against rev-vdW-DF2": {"on_each_member's_sign": {"agree": 3, "disagree": 0, "too_close_to_tell": 1}, "on_each_pair's_order": {"agree": 5, "disagree": 0, "too_close_to_tell": 1}, "mean_difference": -0.0725, "mean_absolute_difference_as_percent_of_the_mean_size": 15.6, "mean_absolute_difference_in_changes_between_members_as_percent_of_their_mean_size": 9.2}, "RPBE against rev-vdW-DF2": {"on_each_member's_sign": {"agree": 4, "disagree": 0}, "on_each_pair's_order": {"agree": 5, "disagree": 0, "too_close_to_tell": 1}, "mean_difference": 0.123, "mean_absolute_difference_as_percent_of_the_mean_size": 28.5, "mean_absolute_difference_in_changes_between_members_as_percent_of_their_mean_size": 22.2}}}, {"quantity": "the barrier, as the rise from the reactants to the highest of them, the top and the products, in eV", "methods_and_checks": ["Plane-wave PAW DFT. rev-vdW-DF2 made the structures and vibrations, from starts that learned potentials proposed, and r²SCAN+rVV10, optB88-vdW and RPBE are single points on those structures. optB88-vdW is close kin to rev-vdW-DF2, so their agreement shows little, and RPBE has no dispersion, so it binds large fragments too weakly. A star marks what is adsorbed. Each fragment is alone in its cell on a clean face, where a film that grows is crowded and rough. Energies are electronic, with no zero-point energy unless they say so. Against 15 barriers of small molecules on Ru, Rh, Ir and NiAl, derived from measurements (three are those of functionals that match molecular beams, one of them RPBE), the mean absolute error was 0.41 eV (46% of the mean size) in rev-vdW-DF2, 0.50 (55%) in r²SCAN+rVV10, 0.35 (39%) in optB88-vdW and 0.16 (18%) in RPBE. On average rev-vdW-DF2 put the 7 from the gas 0.56 eV (77%) too low, the 5 splittings on the surface 0.29 eV (31%) too low and the 3 recombinations 0.28 eV (22%) too high. In rev-vdW-DF2, 29 differences between them of over 0.2 eV (0.87 on average) were 58% off, and 86% had the right sign. So rev-vdW-DF2 missed our pass mark (0.2 eV and 25%, with differences under 50% off and 85% right in sign). RPBE met it. Trends between faces are barely tested. No measured case had a halogen, a precursor or a large ligand, or was on Mo or a silicide. In all 26 whole reactions that were checked against tabulated enthalpies (of metal halides, carbonyls and RuO₄), all four methods put the way from the gaseous precursor to the film too far uphill, by a mean 1.6 to 1.9 eV a molecule (47% to 57% of the mean size). Their spread doesn't show this error, and how it's shared among the steps is unknown."]}]}